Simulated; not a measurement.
{"formula": "KB3H8", "space_group": "P2_1/m", "property": "orbital make-up of the electronic states", "method": {"name": "r²SCAN, with Löwdin's projections of the states", "program": "our DFT code", "known_error": "In our tests on 61 crystals, our DFT code and VASP agreed within 0.05 eV on a centre and 1 point on a share nine times in ten, but another choice of orbitals often changes a share by 10 to 60% of itself, and typically moves a centre by 0.1 eV, or by 0.3 for an early metal's d and 0.7 for a metal's p."}, "notes": ["Our DFT code projects the states on free atoms' orbitals, made orthogonal by Löwdin's method, and our own script averages over energy, so counts and shares are approximate.", "A shell's centre is the mean energy of the middle 80% of its filled states, over all its element's atoms, and its marks are the means around their 10% and 90% points. Its count includes its share of the bonds, so a formally empty shell has one too.", "Energies are from the valence-band top, and states are counted down to −12 eV, or −17 for K 3p and B 2p. A shell may have gaps between its marks, so its centre is a mean and needn't be a level. Weight in a distant band can pull a mark far out, and the centre too.", "The shares of the highest filled and the lowest empty state are means over any states that are degenerate with them. Those within 0.3 eV can differ, since a flatter band nearby can outweigh that state.", "The rest of the states lies in shells that aren't named, such as most elements' outer s, or in no orbital, as between the atoms. At the lowest empty state it is so large that the named shells are a poor description. Most metals' empty p shells aren't projected on, so their neighbours' counts and shares take in part of that weight.", "The remaining notes are on the crystal's structure and ground state.", "The gap in r²SCAN is typically 20 to 30% too narrow, by our tests."], "structure": {"cell": {"a": 5.204, "b": 8.036, "c": 5.648, "beta": 93.39}, "sites": [["K", "2e", 0.2301, 0.25, 0.3969], ["B", "2e", 0.6265, 0.25, 0.948], ["B", "4f", 0.2097, 0.6383, 0.2683], ["H", "2e", 0.3948, 0.25, 0.9264], ["H", "2e", 0.7154, 0.25, 0.1496], ["H", "4f", -0.0051, 0.5845, 0.2305], ["H", "4f", 0.329, 0.5741, 0.1034], ["H", "4f", 0.3224, 0.5874, 0.4464]], "relaxed_in": "r²SCAN", "starting_structure": "a measured one from the Crystallography Open Database"}, "values": {"filled_shells": {"K 3p": {"electrons_per_atom": 6.0, "centre_eV": -11.63, "lower_mark_eV": -11.7, "upper_mark_eV": -11.6}, "B 2p": {"electrons_per_atom": 2.6, "centre_eV": -2.04, "lower_mark_eV": -6.3, "upper_mark_eV": -0.3}, "H 1s": {"electrons_per_atom": 0.9, "centre_eV": -2.72, "lower_mark_eV": -7.9, "upper_mark_eV": -0.4}}, "shares_within_0.3_eV_of_the_valence_band_top_percent": {"B 2p": 58, "H 1s": 40, "the rest": 2}, "shares_within_0.3_eV_of_the_conduction_band_bottom_percent": {"B 2p": 33, "H 1s": 29, "the rest": 38}, "shares_of_the_highest_filled_state_percent": {"H 1s": 53, "B 2p": 46}, "shares_of_the_lowest_empty_state_percent": {"H 1s": 26, "B 2p": 23, "the rest": 50}}, "ground_state": {"method": "r²SCAN", "program": "our DFT code", "energy_above_hull_meV_per_atom": 55, "magnetic_order": "none"}, "notes_on_the_results": {"notes": ["The highest energy at which K 3p holds most of the states is −11.55 eV, and the next band begins 1.55 eV above that."]}, "run_times": {"this_property": ["Our DFT code, r²SCAN single point with density of states (24 atoms, 75 k-points, 770-point k-mesh for the density of states): 16 s on 16 vCPUs (AMD EPYC)."]}}